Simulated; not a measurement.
{"formula": "Cs2NaAlF6", "space_group": "R-3m", "property": "Seebeck coefficient against doping and temperature", "of": {"carriers": "holes"}, "method": {"name": "Boltzmann equation at a constant relaxation time, on r²SCAN's bands with spin–orbit coupling", "program": "The DFT code and BoltzTraP2 26.3.1", "known_error": "In our only tests with gaps over 1 eV in r²SCAN, on three oxides and TiCoSb, whose gaps reach 2.2 eV, it fell short of all 14 measured coefficients, typically by a third. Our checks add no k-points between the lines that a note describes, so a value can occasionally be off by several times what they show, above all where many bands cross near an edge, as in a supercell."}, "notes": ["Each mass is that of one parabolic band with as many holes and the same conductivity or Seebeck coefficient.", "The values without an axis are for grains of all orientations side by side.", "While one sign of carrier conducts, the coefficient depends on how the relaxation time changes with energy, and not on its length. The second set of values has scattering in proportion to the density of states, which in doped crystals missed measurements by more, nearly always falling short, and sometimes had the wrong sign.", "Doping only moves the Fermi level in the static crystal's bands, which is crude at 10²¹ per cm³. Phonon drag and polarons are left out, and whether the crystal can be so doped or so heated isn't calculated.", "The remaining notes are on the crystal's structure and ground state.", "The gap of a halide in r²SCAN is typically 25 to 35% too narrow, by our tests."], "caution": "Some of these results are doubtful; see the notes after them.", "values": {"net_doping_per_cm3": [1e+18, 1e+19, 1e+20, 1e+21], "seebeck_coefficient_microvolt_per_K": {"300 K": [800, 602, 403, 204], "600 K": [902, 703, 505, 310], "900 K": [953, 754, 556, 359]}, "seebeck_coefficient_with_scattering_by_density_of_states_microvolt_per_K": {"300 K": [808, 609, 410, 210], "600 K": [914, 716, 518, 324], "900 K": [986, 788, 590, 394]}, "seebeck_coefficient_by_axis_microvolt_per_K": {"a": {"300 K": [800, 602, 403, 204], "600 K": [905, 706, 508, 314], "900 K": [953, 755, 557, 360]}, "c": {"300 K": [800, 602, 403, 204], "600 K": [889, 690, 492, 296], "900 K": [949, 751, 553, 356]}}, "conductivity_over_relaxation_time_1e18_per_ohm_m_s": {"300 K": [0.00049, 0.0049, 0.048, 0.44], "600 K": [0.0003, 0.003, 0.03, 0.29], "900 K": [0.00026, 0.0026, 0.026, 0.26]}, "conductivity_over_relaxation_time_by_axis_1e18_per_ohm_m_s": {"a": {"300 K": [0.00059, 0.0059, 0.058, 0.52], "600 K": [0.00037, 0.0037, 0.037, 0.35], "900 K": [0.00032, 0.0032, 0.032, 0.32]}, "c": {"300 K": [0.00029, 0.0029, 0.029, 0.26], "600 K": [0.00017, 0.0017, 0.017, 0.16], "900 K": [0.00014, 0.0014, 0.014, 0.14]}}, "fermi_level_below_the_valence_band_top_eV": {"300 K": [-0.21, -0.15, -0.09, -0.03], "600 K": [-0.46, -0.34, -0.22, -0.1], "900 K": [-0.72, -0.54, -0.36, -0.18]}, "conductivity_mass_in_electron_masses": {"300 K": [58, 58, 58, 65], "600 K": [93, 93, 93, 97], "900 K": [110, 110, 110, 110]}, "seebeck_mass_in_electron_masses": {"300 K": [11, 11, 11, 9.9], "600 K": [12, 12, 12, 12], "900 K": [12, 12, 12, 12]}, "highest_power_factor_over_relaxation_time_1e10_W_per_m_K2_s": {"300 K": 1.8, "600 K": 2.8, "900 K": 3.3}, "doping_at_that_power_factor_per_cm3": {"300 K": 1e+21, "600 K": 1e+21, "900 K": 1e+21}, "seebeck_coefficient_at_that_power_factor_microvolt_per_K": {"300 K": 204, "600 K": 310, "900 K": 359}, "gap_of_these_bands_eV": 7.97}, "structure": {"cell": {"a": 6.168, "c": 29.746}, "sites": [["Cs", "6c", 0, 0, 0.128], ["Cs", "6c", 0, 0, 0.2808], ["Na", "6c", 0, 0, 0.402], ["Al", "3a", 0, 0, 0], ["Al", "3b", 0, 0, 0.5], ["F", "18h", 0.1368, 0.8632, 0.4635], ["F", "18h", 0.1411, 0.8589, 0.035]], "relaxed_in": "r²SCAN", "starting_structure": "a measured one from the Crystallography Open Database"}, "ground_state": {"method": "r²SCAN", "program": "dft", "energy_above_hull_meV_per_atom": 0, "magnetic_order": "none"}, "notes_on_the_results": {"notes": ["The holes are so heavy that they may hop rather than move in bands, which the calculation assumes.", "The bands have a gap of 7.97 eV, against a gap of 7.97 eV without spin–orbit coupling.", "Within 0.3 eV of their top, the valence bands have maxima at the zone-boundary point k = (0, 0.5, 1) (one valley), at the zone-boundary point k = (0, 0, 1.5) (one valley, 0.05 eV lower), at the zone-boundary point k = (0, 0, 1.5) (one valley, 0.08 eV lower), at the zone-boundary point k = (0, 0, 1.5) (one valley, 0.09 eV lower) and further off at other points. Here k is in the reciprocal axes of the conventional cell. Valleys with a barrier of under 15 meV between them count as one. Where two bands cross, the interpolation can make the crossing look like a valley.", "The sums count the calculated bands' states within 1.2 eV of the band edges, with BoltzTraP2's limit on the Fermi function's argument (fd._FD_XMAX) set to 60. For the second set, our script finds the mean squared velocity at each energy in bins of 0.005 meV, on up to eight randomly shifted k-meshes.", "BoltzTraP2 interpolated the bands from 146 k-points that symmetry leaves distinct, and misses further points near the edges by about 1 meV. The crystal's lattice planes lie up to 9.9 Å apart, so each k-point near a band edge was put on a line of 12 across the zone, at right angles to those planes. As a check, the sums were repeated with lines of half as many, and with a Fourier series that is smoother from one line to the next, each time with other random shifts. That changes the given tables of Seebeck coefficients and conductivities by 5% or less, with a coefficient's size taken as at least 86 μV/K and at most 500.", "The highest power factor is sought among the dopings of 10¹⁷ to 10²¹ per cm³ that give the coefficient the carriers' own sign, and leave the Fermi level within 0.5 eV of the gap. At 300, 600 and 900 K it is still rising at one of those limits.", "The remaining notes are on the crystal's structure and ground state.", "Learned potentials relaxed some other structures of this formula and put them higher, and DFT didn't calculate them, so one may still be lower."]}, "run_times": {"this_property": ["r²SCAN+SOC single point with band energies, 3 runs (20 atoms, 32 k-points): from 8 s (bands at 22 k-points) to 42 s (bands at 16 k-points) on 16 vCPUs, summing to 83 s.", "r²SCAN+SOC single point with band energies (20 atoms, 32 k-points, bands at 98 k-points): 4.3 min on 16 vCPUs (Intel Xeon).", "BoltzTraP2, band interpolation and Boltzmann transport, 3 runs (20 atoms, 24 bands): from 40 s to 57 s (both of those: 146 irreducible k-points) on 4 vCPUs (AMD EPYC), summing to 2.3 min.", "BoltzTraP2, band interpolation and search for valleys (20 atoms, 24 bands, 54 irreducible k-points): 3 s on 4 vCPUs (AMD EPYC).", "Together these used 1.7 vCPU-hours."]}}